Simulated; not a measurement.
{"formula": "Bi2O2(TeO3)", "space_group": "Aem2", "property": "point defect", "of": {"defect": "Te on Bi's site", "site": ["Bi", "4c", 0.1208, 0.25, 0]}, "method": {"name": "r²SCAN+rVV10 supercell at one k-point, searched from several starting structures in PBEsol, corrected for its size, and set against HSE06's band edges", "program": "VASP 6.6.1, with our DFT code for the band edges and the permittivity, and pydefect 0.10.1 for the correction", "known_error": "This sort of defect wasn't checked systematically, but donors' levels deeper than 0.1 eV were 0.4 eV from measured ones on average, and anion vacancies' 0.6 eV; formation energies were 0.5 eV off for Schottky and Frenkel pairs, nearly all in halides, and a like calculation of neutral oxygen vacancies was 0.8 eV off."}, "notes": ["The remaining notes are on the crystal's structure and ground state.", "Without spin–orbit coupling, a wide gap in r²SCAN+rVV10 of an oxide of Bi is typically within about 10% of the measured edge of absorption."], "caution": "Some of these results are doubtful; see the notes after them.", "values": {"host_band_gap_eV": 3.14, "stable_charges": [1, -1], "further_charges_may_be_stable": true, "transition_levels": [{"charges": "+1/-1", "above_valence_band_eV": 3.04, "below_conduction_band_eV": 0.1}], "formation_energy_with_fermi_level_at_valence_band_top_eV": {"+1": -1.97, "-1": 4.11}, "formation_energy_with_fermi_level_in_mid_gap_eV": -0.4, "growth_for_these_energies": {"favours_the_defect": "most", "chemical_potentials_from_elements_at_0_K_eV": {"Te": 0.0, "Bi": -0.85}, "in_equilibrium_with": ["elemental Te", "solid Bi₂O(TeO₃)₂ from the Materials Project"]}, "opposite_growth": {"chemical_potentials_from_elements_at_0_K_eV": {"Te": -0.4, "Bi": -0.75}, "in_equilibrium_with": ["solid Bi₆Te₂O₁₅", "solid Bi₂O₃ from the Materials Project"], "adds_to_formation_energy_eV": 0.51}}, "structure": {"cell": {"a": 11.542, "b": 16.442, "c": 5.497}, "sites": [["Bi", "4c", 0.1208, 0.25, 0], ["Bi", "4c", 0.3763, 0.25, 0.4822], ["Bi", "8d", 0.1088, 0.085, 0.4682], ["Te", "8d", 0.3685, 0.0797, 0.9602], ["O", "4a", 0, 0, 0.2671], ["O", "4c", 0.2095, 0.25, 0.3492], ["O", "8d", 0.0186, 0.1606, 0.1884], ["O", "8d", 0.2349, 0.0454, 0.1216], ["O", "8d", 0.2965, 0.1593, 0.7682], ["O", "8d", 0.4336, 0.1449, 0.2061]], "relaxed_in": "r²SCAN+rVV10", "starting_structure": "a measured one from the Crystallography Open Database"}, "ground_state": {"method": "r²SCAN+rVV10", "program": "our DFT code", "energy_above_hull_meV_per_atom": 0, "magnetic_order": "none"}, "notes_on_the_results": {"notes": ["Charges from +1 to −1 were calculated, in a supercell of 96 atoms whose images lie 11.5 Å apart. There, at one mean-value k-point, away from Γ, VASP relaxed eleven defect structures with PBEsol, and then, with r²SCAN+rVV10, the best at each charge that the defect held. A relaxation stops, often at its first step in the second functional, once it is predicted to gain under 4 meV more in the first or 8 meV in the second, and that gain is counted. One that runs out of steps may have up to 50 meV left. The size correction (after Kumagai and Oba) uses a static permittivity of 17 to 51 by axis. Of three sites it is on the one that is lowest at a charge of +1, by 0.02 and 0.34 eV in PBEsol. Its other charges were started only there, and on another site its levels may differ.", "Aligned by the mean electrostatic potential, HSE06's valence-band top lies 0.45 eV below r²SCAN+rVV10's, and its conduction-band bottom 0.23 eV above r²SCAN+rVV10's, whose gap is 2.47 eV with the supercell's settings. These values leave out spin–orbit coupling, which narrows the ground state's gap by 0.07 eV. Unless it is said below, a deep level stays put while those edges move, so its depth changes by that edge's shift.", "The level (+1/−1) takes more than one electron at once, but there the charge 0 lies 0.09 eV higher by a hydrogen-like estimate, so near that a negative U isn't shown.", "At a charge of +1, it has 3 O at 1.91 Å, where Bi had 3 O at 2.15 to 2.18 Å. At a charge of −1, it has 2 O at 2.00 to 2.04 Å, where Bi had 3 O at 2.15 to 2.18 Å (of which 1 O is now 2.92 Å away), and lies 0.4 Å off the site, and one O atom has moved 0.8 Å away from the defect's site.", "A separate search, for the crystal's doping limits, found this defect lower, with a formation energy at the valence-band top of −2.67 eV at a charge of +3, though perhaps on another site. So a stable charge or a level may be missing or wrong here.", "O₂ is taken as no richer than at 1000 K and 1 bar, and all else is at 0 K. With the Fermi level less than 1.97 eV above the valence-band top its energy is below zero, so it would form until it had pushed the Fermi level back.", "The level (+1/−1) lies so near the conduction-band bottom that the charge −1 may not be stable. Places off the site weren't searched at a charge of +1, and so small an ion may lie lower at one. Only the nearest neighbours are listed, so longer bonds may be left out. In such a compound of Bi, HSE06's gap may be too wide as well as too narrow, and the levels' depths err with it. The edges' error also passes into the formation energies of charged states, and of those with a shallow or localised carrier."]}, "run_times": {"this_property": ["Our DFT code, r²SCAN single point (32 atoms, 24 k-points): 40 s on 4 vCPUs (Intel Xeon 6975P-C).", "Our DFT code, r²SCAN single point (32 atoms, 96 k-points): 19 s on 16 vCPUs (AMD EPYC).", "Our DFT code, r²SCAN single point with band energies, 3 runs (32 atoms): from 35 s (48 k-points, bands at 4 k-points) to 1.9 min (24 k-points, bands at 28 k-points) on 4 vCPUs, summing to 3.4 min.", "Our DFT code, HSE06 single point with band energies (32 atoms, 24 k-points, bands at 1 k-point): 2.4 min on 32 vCPUs (AMD EPYC).", "Our DFT code, r²SCAN DFPT Γ-point phonons, permittivity and Born charges with their ground state (32 atoms, 45 k-points, further k-points of its own for the field's response): 11 s on one H100 GPU.", "Our DFT code, r²SCAN DFPT Γ-point phonons with their ground state (32 atoms, 120 k-points): 6.2 min on 16 vCPUs (AMD EPYC).", "pydefect, finite-size charge corrections, 10 runs: 2 to 3 s each on 4 vCPUs (AMD EPYC), summing to 26 s.", "Its runs, timed or not, include those on the perfect crystal, and any on an element, but not those behind its hull of competing phases."]}}